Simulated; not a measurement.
{"formula": "Rb3La2NpSe6", "space_group": "C2/m", "property": "magnetic ground state among collinear orders", "method": {"name": "r²SCAN+rVV10", "program": "dft", "known_error": "On compounds of Ce, Yb and the actinides in our tests, it told rightly whether a magnet has a net moment or is an antiferromagnet in 29 of 41, and gave moments to 30 of 43 that have no magnetic order."}, "notes": ["The moments are spins alone, and a site's is that within a sphere whose radius is about 0.4 of its atom's shortest bond.", "The values with spin–orbit coupling rest on a further run, with no atom moved and the spins started along c. All the others leave it out. A small change in an actinide's spin doesn't show that the coupling matters little.", "A partly filled 5f shell has several states in r²SCAN, and a calculation can end in one that is up to 0.1 eV per atom above the lowest, with another gap and another ranking of the magnetic orders.", "The moments on neptunium are the spins alone, without the orbital moment, which opposes the spin and is usually as large or larger. The real moments on neptunium, and their order, may be quite different, or they may vanish.", "r²SCAN puts the filled 5f levels of neptunium too high and the empty ones too low, so the real gap may be much wider than r²SCAN's.", "With spin–orbit coupling a gap in r²SCAN+rVV10 is usually too narrow, so it needn't be nearer the real one than the gap without."], "caution": "Some of these results are doubtful; see the notes after them.", "values": {"magnetic_order": "ferromagnetic", "kind_of_order_is_decided_in_this_method": false, "net_moment_μB_per_formula_unit": 4.0, "magnetisation_T": 0.12, "site_moments_μB": {"Np": 3.74}, "with_spin_orbit": {"sizes_of_spin_moments_μB": {"Np": 3.59}, "net_spin_moment_μB_per_formula_unit": 3.88}, "without_it_on_the_same_k_points": {"sizes_of_spin_moments_μB": {"Np": 3.74}, "net_spin_moment_μB_per_formula_unit": 4.0}, "list_of_orders": [{"order": "spins opposed in 2/3 of the Np–Np pairs at 7.63 Å and none at 8.28 Å", "energy_meV_per_magnetic_atom": -0.5}, {"order": "spins opposed in 2/3 of the Np–Np pairs at 7.63 Å and all at 8.28 Å", "energy_meV_per_magnetic_atom": -0.2}, {"order": "parallel spins", "energy_meV_per_magnetic_atom": 0}, {"order": "spins opposed in none of the Np–Np pairs at 7.63 Å and all at 8.28 Å", "energy_meV_per_magnetic_atom": 0.1}]}, "structure": {"cell": {"a": 7.631, "b": 13.218, "c": 8.275, "beta": 107.91}, "sites": [["Rb", "2a", 0, 0, 0], ["Rb", "4g", 0, 0.3322, 0], ["La", "4h", 0, 0.1666, 0.5], ["Np", "2d", 0, 0.5, 0.5], ["Se", "4i", 0.2398, 0, 0.7037], ["Se", "8j", 0.2319, 0.3359, 0.7034]], "relaxed_in": "r²SCAN+rVV10", "starting_structure": "a calculated one from the Alexandria database"}, "ground_state": {"method": "r²SCAN+rVV10", "program": "dft", "energy_above_hull_meV_per_atom": 0}, "notes_on_the_results": {"notes": ["By their coarse meshes of k-points, the list's energies can be several meV off.", "The magnetic order is undecided, since the lowest states are too close to rank with confidence. One of them has opposed spins and no net moment, and the values are for another. The spins lie 7.6 Å or more apart and hardly couple, so they would be paramagnetic at all but the lowest temperatures.", "This is the lowest state found from six collinear starts. The list's distances and energies, per Np, are from rougher runs with fewer k-points, on the structure relaxed from parallel spins. The differences below zero are too small for those runs to tell, and the lowest had no final run. The gap depends on the order: in r²SCAN+rVV10 and on the same k-points, another state, with opposed spins and no net moment, has a gap that is 0.07 eV wider.", "A run with spin–orbit coupling can settle in several states, so it was started both afresh and from the saved density of a run without the coupling. The start from the density gives the values with the coupling, since it ended 5 meV per Np atom below the fresh start, which had a gap of 0.95 eV. These starts can't rule out a still lower state. Each run that read the density was on the DFT code, and its time includes a repeat of the run that saved it."]}}